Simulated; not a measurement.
{"formula": "Zr3TiN4", "space_group": "Pm-3m", "property": "magnetic ground state among collinear orders", "method": {"name": "r²SCAN", "program": "dft", "known_error": "On metals with no moment on V to Ni or in an f shell in our tests, it told rightly whether a magnet has a net moment or is an antiferromagnet in 4 of 7, gave moments to 7 of 18 that have no magnetic order, and made weak magnets' moments several times too large. Its competing phases and elements may have used one too. Put on one zero, their energies agreed within 0.13 meV per atom in nine of ten, but about one magnetic run in fifty ended in another state."}, "notes": ["The moments are spins alone, and a site's is that within a sphere whose radius is about 0.4 of its atom's shortest bond."], "caution": "Some of these results are doubtful; see the notes after them.", "values": {"magnetic_order": "antiferromagnetic", "kind_of_order_is_decided_in_this_method": false, "net_moment_μB_per_formula_unit": 0.0, "site_moments_μB": {"Ti": [0.28, -0.28]}, "list_of_orders": [{"order": "the ground state's order (spins opposed in 2/3 of the Ti–Ti pairs at 4.52 Å)", "energy_meV_per_magnetic_atom": -6.2}, {"order": "no moments", "energy_meV_per_magnetic_atom": 0}]}, "structure": {"cell": {"a": 4.517}, "sites": [["Zr", "3c", 0, 0.5, 0.5], ["Ti", "1a", 0, 0, 0], ["N", "1b", 0.5, 0.5, 0.5], ["N", "3d", 0.5, 0, 0]], "relaxed_in": "r²SCAN", "starting_structure": "an ordered model of a disordered alloy, made by putting other elements into a structure from the Materials Project or the Crystallography Open Database and relaxing it with the learned potential PET-OMat"}, "ground_state": {"method": "r²SCAN", "program": "dft", "energy_above_hull_meV_per_atom": 63}, "notes_on_the_results": {"notes": ["By their coarse meshes of k-points, the list's energies can be several meV off.", "The magnetic order is undecided, since the lowest states are too close to rank with confidence. The values are for one of them. Spins are opposed in 2/3 of the Ti–Ti pairs at 4.52 Å and in 2/3 at 6.39 Å. The spins form alternating (110) layers, 3.2 Å apart. The pairs that N bridges at over 140° are Ti–N–Ti at 4.52 Å (180°), 2/3 opposed. Only some starts reach its moments, and DFT often gives such a metal moments that the real one lacks, so this one's may not be real.", "This is the lowest state found from six collinear starts. The list's distances and energies, per Ti, are from rougher runs with fewer k-points, on the structure relaxed from parallel spins. With the full k-points, and relaxed only where that promised a gain, this state lies 2.5 meV per Ti below the state without moments. Relaxing this order promised next to no gain, so its structure is the one to which the parallel start relaxed."]}}